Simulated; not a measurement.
{"formula": "LaNiPuO6", "space_group": "P-31c", "property": "relaxed structure and formation energy", "method": {"name": "r²SCAN+U (U = 2.4 eV on Ni and 1 eV on Pu)", "program": "dft", "known_error": "On 18 oxides and halides of Np and Pu in our tests, each left out of the fit of its elements' energies, it missed measured formation enthalpies by 0.04 eV per atom on average, but, partly against estimated enthalpies, it put some halides 0.05 to 0.27 too low."}, "notes": ["A learned potential took the relaxation's first steps, and DFT finished it. No distortion of lower symmetry was looked for, except any that an order of spins or orbitals brings, so the crystal may be unstable against one.", "The values with spin–orbit coupling rest on a further run, with no atom moved and the spins started along c. All the others leave it out.", "The hull is built from a list of measured and predicted phases of these elements, in the same method. Most of those were relaxed by a learned potential and then loosely by DFT, which in a few left the potential's cell as it was.", "The energies of the metals with a U, and of O₂, F₂ and Cl₂, each have a shift that is fitted to measured formation enthalpies.", "The density takes Pu's mass number as 244.", "The formation energy is relative to double hcp La, Ni's fitted energy, Pu's fitted energy and O₂'s fitted energy.", "Our list of phases has no other structure of this formula, so none was compared.", "The moments on plutonium are the spins alone, without the orbital moment, which opposes the spin and is usually as large or larger. The real moments on plutonium, and their order, may be quite different, or they may vanish.", "Plutonium has no stable isotope, so this crystal is radioactive.", "The formation energy isn't corrected for spin–orbit coupling.", "In our tests on oxides, the gap in r²SCAN with a U missed measured ones by 0.5 eV on average, and was about as often too wide as too narrow.", "With spin–orbit coupling a gap in r²SCAN+U is usually too narrow, so it needn't be nearer the real one than the gap without.", "r²SCAN+U can choose the wrong magnetic order, or give one to a crystal that really has none."], "caution": "Some of these results are doubtful; see the notes after them.", "values": {"formation_energy_eV_per_atom": -2.499, "energy_above_hull_meV_per_atom": 99, "band_gap_eV": 1.73, "gap_is_direct": true, "least_direct_gap_eV": 1.73, "density_g_per_cm3": 6.98, "volume_Å3_per_atom": 14.2, "magnetic_order": "antiferromagnetic", "kind_of_order_is_decided_in_this_method": false, "net_moment_μB_per_formula_unit": 0.0, "band_gap_with_spin_orbit_eV": 1.37, "dimensions_of_bonding": 3, "is_polar": false, "nearest_neighbours_Å": {"Pu–O": 2.0, "Ni–O": 2.07, "La–O": 2.43}, "neighbours": {"La": "6 O at 2.43 Å [LaO₆ octahedron, angles 85 to 95°]", "Ni": "6 O at 2.07 Å [NiO₆ octahedron, angles 82 to 93°]", "Pu": "6 O at 2.00 Å [PuO₆ octahedron, angles 85 to 93°]", "O": "1 Pu at 2.00 Å, 1 Ni at 2.07 Å and 1 La at 2.43 Å"}, "shortest_distances_of_other_pairs_Å": {"Ni–Pu": 3.04}, "lowest_mixture_of_other_formulas": [{"formula": "LaPuO4", "space_group": "R-3m", "share_of_atoms": 0.667, "formation_energy_eV_per_atom": -3.48, "structure_is_by_analogy": true}, {"formula": "Ni7O8", "space_group": "Fm-3m", "share_of_atoms": 0.238, "formation_energy_eV_per_atom": -1.166, "structure_is_from": "our own calculations"}, {"formula": "O2", "share_of_atoms": 0.095}], "energy_above_that_mixture_meV_per_atom": 99}, "structure": {"cell": {"a": 5.269, "c": 10.631}, "sites": [["La", "2b", 0, 0, 0], ["Ni", "2c", "1/3", "2/3", 0.25], ["Pu", "2d", "2/3", "1/3", 0.25], ["O", "12i", 0.0094, 0.3643, 0.6435]], "relaxed_in": "r²SCAN+U (U = 2.4 eV on Ni and 1 eV on Pu)", "before_relaxation": {"source": "a calculated one from the Alexandria database", "space_group": "P-31c", "cell": {"a": 5.327, "c": 10.613}, "sites": [["La", "2b", 0, 0, 0], ["Ni", "2c", "1/3", "2/3", 0.25], ["Pu", "2d", "2/3", "1/3", 0.25], ["O", "12i", 0.0113, 0.364, 0.6429]]}}, "notes_on_the_results": {"notes": ["Through its 6 O, La shares corners with 6 Ni and 6 Pu. Through its 6 O, Ni shares edges with 3 Pu, and corners with 6 La. Through its 6 O, Pu shares edges with 3 Ni, and corners with 6 La.", "The magnetic order is undecided, since the lowest states are too close to rank with confidence.", "The gap depends on the order: in r²SCAN+U and on the same k-points, another state, with a net moment of 1.0 μB per formula unit, has a gap that is 0.08 eV narrower.", "Occupations of the d and f shells' natural orbitals, out of 1 for each spin, with U = 2.4 eV on Ni and 1 eV on Pu: Ni, majority 0.99 × 5 and minority 0.99 × 2, 0.98, 0.16 × 2; Pu, majority 0.99, 0.53 × 2, 0.52, 0.21 × 2, 0.20 and minority 0.35 × 3, 0.21 × 2, 0.19, 0.01. These 5f orbitals are found without spin–orbit coupling, which would mix them, so the real states are combinations of them.", "The electrons with a U may settle in several states, and this is the lowest that a search found in this cell.", "The band gap is direct, at M. The conduction bands are as low at Γ, to within 0.01 eV."]}, "run_times": {"relaxation_and_ground_state": ["The learned potential PET-OMat, first guess at the structure, which DFT may not use (18 atoms): 11 s on 4 vCPUs (AMD EPYC).", "r²SCAN+U single point, 13 runs: from 19 s (18 atoms, 32 k-points, light settings) to 76 s (18 atoms, 48 k-points, spin-polarised) on 4 vCPUs (Intel Xeon), summing to 10 min.", "r²SCAN+U single point, 10 runs (spin-polarised): from 27 s to 42 s (both of those: 36 atoms, 16 k-points, light settings) on 16 vCPUs (Intel Xeon), summing to 5.4 min.", "r²SCAN+U search for the lowest filling of the orbitals, 2 runs (18 atoms, 12 k-points, spin-polarised, light settings): 21 s to 3.4 min each on 4 vCPUs (Intel Xeon).", "r²SCAN+U relaxation, 3 runs (18 atoms, spin-polarised): from 53 s (48 k-points, 5 steps) to 2.0 min (196 k-points, 4 steps) on 16 vCPUs (Intel Xeon), summing to 4.4 min.", "r²SCAN+U single point with band energies, 2 runs (18 atoms, 196 k-points, spin-polarised): 56 s (bands at 9 k-points) and 64 s (bands at 36 k-points) on 16 vCPUs (Intel Xeon).", "r²SCAN+U single point with band energies (18 atoms, 32 k-points, bands at 8 k-points, spin-polarised): 94 s on 4 vCPUs (Intel Xeon).", "r²SCAN+U+SOC single point with band energies, 2 runs (18 atoms, 32 k-points): 2.2 min (bands at 8 k-points) and 12 min (with a search for the band edges over many further k-points) on 16 vCPUs (Intel Xeon).", "Together these used 8.1 vCPU-hours."]}}